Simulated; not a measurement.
{"material": "amorphous SiO₂/largely crystalline HfO₂ with an oxide layer of 50% Ca and 50% Sc", "family": "dipole layers between amorphous silica and largely crystalline hafnia", "design": {"dopant": "Sc", "codopant": "Ca", "share": 50}, "added_cations_1e14_per_cm2": {"Ca": 3.63, "Sc": 3.63}, "method": "Learned potentials made this structure. NEP89 quenched the two films, and PET-MAD relaxed them, and then, with every mass set to 25 u, melted the middle of the stack at 5000 K, held it at 3200 K for 4.5 ps, cooled it to 1400 K in 9 ps and then to 100 K, and relaxed it. r²SCAN at 500 eV (PAW, Γ point, dipole correction) then relaxed it for up to 12 steps, towards 0.12 eV/Å. Atoms tagged 0 stayed where the potentials put them, and those tagged 2 moved as one body. The undoped stacks' and crystalline oxides' values were calculated beforehand in the DFT code, with the same PAW files. A threshold shift is the vacuum step of a blank, which is the same stack with a layer of HfO₂, less this stack's.", "check_against_measurements": "This method missed its check: for six elements, differences between mean shifts were 0.32 V off, where 0.25 was allowed and predicting no change gives 0.44. That supports a large change's direction, and not its size. The other quantities are unchecked. No measured shift was compared for Ca. Measured with Sc alone, in other stacks: −0.05 V for a whole film of its oxide, with fixed charge taken out (Adachi et al., ECS Transactions 11(4), 157, 2007).", "limits": "There is no silicon channel, gate metal or fixed charge, and the layer was put at the interface by hand. The potentials have no explicit long-range electrostatics. PET-MAD's energies favour large dipoles more than r²SCAN's do, so it probably exaggerates differences between layers. The slab's free faces can set its gap. The melt's height is fixed by an assumed volume for each oxide, which the added thickness mostly repeats.", "note": "This is one small glass. Its step scatters from glass to glass by 0.6 to 1.2 V, depending on the layer, so only the mean of many is a prediction. A state's shares are as the DFT code divides it among the atoms, and another division would give other shares.", "zero_of_the_shifts": "The blank only adds HfO₂ to HfO₂, which should shift nothing, yet its vacuum step lies 0.26 ± 0.05 V from that of the stack with no layer, for an unknown cause. So the zero of these shifts is unsure by about that much, and those from the blank were mostly more negative than the measured ones.", "threshold_shift_of_all_cells_V": {"mean": -0.496, "standard_error": 0.076, "cells": 128, "mean_from_the_stack_with_no_layer": -0.231}, "r2SCAN": {"vacuum_step_hafnia_less_silica_eV": 0.009, "slab_gap_eV": 3.55, "highest_filled_state_shares": {"O": 0.95, "Si": 0.0, "Hf": 0.05, "Ca": 0.0, "Sc": 0.0}, "lowest_empty_state_shares": {"O": 0.6, "Si": 0.37, "Hf": 0.01, "Ca": 0.02, "Sc": 0.0}, "threshold_shift_V": -1.799, "largest_force_left_eV_per_angstrom": 0.546, "dopants": {"Ca": {"effective_coordination_number": 5.04, "oxygen_bond_angstrom": 2.331, "share_of_its_oxygens_on_Si": 0.56, "share_of_its_oxygens_on_Hf": 0.61}, "Sc": {"effective_coordination_number": 5.35, "oxygen_bond_angstrom": 2.084, "share_of_its_oxygens_on_Si": 0.33, "share_of_its_oxygens_on_Hf": 0.83}}, "Si_O_Si_bridges": 40, "oxygens_on_one_Si": 15, "O_O_bonds": 0}, "structure_from_the_learned_potentials": {"cell_angstrom": [10.5, 10.5, 29.0], "elements": "O O Si O Si O Si O O O O Si O Si O O Si O O O O O O Si O O O O Si O O O Si Si Si O O Si O O Si O Si O O Si Si O O Si O Si Si O Si Si O O O O O O O O O O O Si O O Si Si Hf O O Hf O Hf Hf O O O O O O Hf O Hf O O O O O Hf Hf O Hf Hf O O Hf Hf O O Hf Hf Hf O O Hf O Hf O O O O O O Hf Hf O O O Hf O Hf O O O O O O O O O O O O Hf O O O Hf Hf O Ca Sc O Sc O Ca Ca O O O O Ca O O O Sc Sc", "tags": "111000110001001010101111110011110111101001001100010100001011100110110101222222112212222211212222122111211211212111222212121211211121111121121121111111111111111111", "positions_angstrom": [[4.022, 3.13, 9.8], [3.248, 5.83, 10.114], [0.377, 7.512, 12.78], [10.055, 2.446, 9.171], [4.059, 4.326, 6.221], [10.076, 6.903, 8.013], [2.559, 7.16, 10.822], [3.382, 2.586, 13.936], [9.13, 8.247, 6.134], [6.52, 6.773, 7.976], [8.006, 0.011, 6.066], [4.632, 9.446, 10.73], [5.602, 4.932, 6.155], [1.937, 6.441, 5.913], [1.208, 7.39, 9.935], [5.473, 0.71, 6.804], [4.662, 3.602, 13.964], [7.048, 4.171, 8.208], [7.108, 6.161, 12.191], [9.766, 10.467, 7.919], [9.099, 0.284, 10.489], [5.56, 8.349, 9.984], [4.434, 0.44, 10.108], [3.404, 1.585, 9.645], [5.778, 5.219, 10.267], [9.667, 6.706, 11.983], [3.003, 5.303, 5.375], [2.064, 6.485, 7.538], [9.157, 9.905, 11.902], [9.903, 10.24, 15.563], [1.55, 3.95, 9.622], [4.578, 6.928, 12.145], [3.913, 1.186, 6.648], [8.195, 7.2, 11.543], [6.621, 3.977, 9.736], [5.208, 9.741, 12.185], [1.859, 6.987, 12.277], [9.46, 9.825, 6.429], [7.29, 3.006, 10.717], [7.665, 1.368, 8.261], [1.809, 9.397, 6.171], [7.992, 7.343, 9.929], [6.841, 5.403, 7.153], [6.835, 9.361, 8.18], [0.087, 9.143, 12.305], [0.726, 2.704, 10.345], [6.793, 7.977, 9.035], [0.389, 10.054, 5.645], [3.007, 0.001, 5.938], [5.565, 5.703, 11.841], [3.948, 2.685, 5.929], [3.067, 4.433, 9.272], [1.074, 7.456, 8.374], [0.328, 6.162, 5.608], [9.141, 1.09, 8.935], [9.542, 6.713, 6.486], [3.204, 9.882, 14.185], [3.537, 4.511, 7.702], [4.891, 4.461, 12.594], [6.133, 3.008, 14.21], [0.093, 2.728, 11.81], [3.166, 1.264, 8.093], [1.465, 8.93, 7.734], [1.697, 9.131, 16.41], [3.204, 8.66, 10.738], [2.218, 7.992, 5.409], [8.765, 0.37, 13.18], [8.563, 0.367, 14.906], [8.254, 5.712, 6.373], [1.974, 1.548, 10.453], [6.946, 0.243, 7.31], [3.078, 9.086, 15.61], [9.857, 8.844, 23.187], [2.853, 2.347, 21.619], [8.102, 4.751, 23.614], [8.105, 0.937, 22.099], [9.851, 2.349, 21.616], [4.604, 0.937, 22.102], [4.575, 5.28, 18.406], [8.181, 1.172, 19.994], [2.853, 7.595, 21.602], [1.105, 9.989, 23.619], [10.32, 9.375, 18.36], [8.108, 9.993, 23.62], [9.855, 5.067, 21.8], [6.355, 8.846, 23.191], [6.353, 10.322, 21.81], [1.106, 6.182, 22.082], [7.285, 10.244, 15.653], [9.97, 3.984, 18.045], [4.601, 9.992, 23.625], [8.119, 8.38, 17.42], [9.86, 7.595, 21.6], [2.855, 3.6, 23.2], [6.354, 3.603, 23.195], [8.102, 2.307, 23.571], [2.814, 2.443, 19.539], [9.853, 3.601, 23.198], [9.856, 10.321, 21.804], [6.185, 4.046, 17.908], [4.715, 8.383, 13.521], [8.145, 5.065, 18.035], [4.606, 2.305, 23.576], [8.084, 3.712, 19.592], [6.489, 7.757, 19.479], [1.105, 0.936, 22.098], [9.9, 2.526, 19.537], [0.911, 6.488, 19.876], [1.105, 7.546, 23.558], [9.776, 7.724, 19.436], [1.105, 4.745, 23.616], [1.156, 5.188, 18.337], [4.587, 3.778, 19.845], [6.73, 1.426, 17.899], [6.355, 5.068, 21.794], [8.108, 7.553, 23.553], [6.35, 2.348, 21.615], [2.856, 5.065, 21.802], [2.894, 2.75, 16.123], [8.105, 6.186, 22.08], [2.863, 6.21, 17.499], [4.606, 4.749, 23.616], [8.091, 6.432, 19.788], [2.854, 8.844, 23.19], [1.063, 1.229, 19.914], [8.13, 10.307, 18.384], [1.1, 2.302, 23.572], [4.819, 6.528, 19.927], [3.408, 7.596, 14.98], [8.162, 8.996, 19.939], [6.357, 7.598, 21.601], [2.995, 3.779, 17.947], [1.194, 3.745, 19.769], [6.071, 9.472, 18.452], [4.727, 2.005, 16.393], [8.024, 8.746, 12.001], [4.608, 7.552, 23.553], [4.09, 4.544, 15.235], [6.329, 2.663, 19.535], [2.855, 10.32, 21.806], [9.948, 6.426, 17.784], [4.601, 1.212, 19.758], [4.605, 6.184, 22.081], [0.8, 0.303, 17.198], [8.435, 1.983, 15.007], [9.997, 8.032, 16.151], [2.591, 5.884, 15.543], [2.624, 1.194, 17.757], [4.791, 0.501, 17.779], [1.285, 1.624, 15.579], [10.01, 3.223, 15.96], [1.881, 1.049, 13.316], [4.373, 9.426, 16.526], [9.652, 1.369, 17.794], [6.142, 6.636, 17.733], [0.397, 7.186, 14.332], [8.274, 2.651, 12.7], [1.39, 4.418, 16.058], [6.209, 7.92, 14.566], [8.056, 4.336, 16.21], [6.705, 2.754, 16.141], [6.365, 8.466, 16.44]]}, "structure_after_r2SCAN": {"cell_angstrom": [10.5, 10.5, 29.0], "elements": "O O Si O Si O Si O O O O Si O Si O O Si O O O O O O Si O O O O Si O O O Si Si Si O O Si O O Si O Si O O Si Si O O Si O Si Si O Si Si O O O O O O O O O O O Si O O Si Si Hf O O Hf O Hf Hf O O O O O O Hf O Hf O O O O O Hf Hf O Hf Hf O O Hf Hf O O Hf Hf Hf O O Hf O Hf O O O O O O Hf Hf O O O Hf O Hf O O O O O O O O O O O O Hf O O O Hf Hf O Ca Sc O Sc O Ca Ca O O O O Ca O O O Sc Sc", "tags": "111000110001001010101111110011110111101001001100010100001011100110110101222222112212222211212222122111211211212111222212121211211121111121121121111111111111111111", "positions_angstrom": [[4.012, 3.174, 9.794], [3.289, 5.889, 10.112], [0.496, 7.68, 12.81], [10.055, 2.446, 9.171], [4.059, 4.326, 6.221], [10.076, 6.903, 8.013], [2.581, 7.219, 10.8], [3.593, 2.806, 13.946], [9.13, 8.247, 6.134], [6.52, 6.773, 7.976], [8.006, 0.011, 6.066], [4.663, 9.502, 10.679], [5.602, 4.932, 6.155], [1.937, 6.441, 5.913], [1.218, 7.416, 9.932], [5.473, 0.71, 6.804], [4.833, 3.867, 13.837], [7.048, 4.171, 8.208], [7.232, 6.219, 12.171], [9.766, 10.467, 7.919], [9.14, 0.315, 10.446], [5.534, 8.341, 9.944], [4.423, 0.479, 10.051], [3.387, 1.63, 9.64], [5.882, 5.39, 10.212], [9.751, 6.837, 12.1], [3.003, 5.303, 5.375], [2.064, 6.485, 7.538], [9.22, 10.026, 11.889], [10.52, 10.746, 15.023], [1.54, 4.033, 9.582], [4.775, 7.096, 12.257], [3.913, 1.186, 6.648], [8.29, 7.31, 11.564], [6.62, 4.061, 9.742], [5.366, 9.878, 12.052], [1.93, 7.053, 12.27], [9.46, 9.825, 6.429], [7.249, 3.054, 10.698], [7.665, 1.368, 8.261], [1.809, 9.397, 6.171], [8.032, 7.42, 9.941], [6.841, 5.403, 7.153], [6.835, 9.361, 8.18], [0.155, 9.264, 12.285], [0.723, 2.781, 10.321], [6.793, 7.977, 9.035], [0.389, 10.054, 5.645], [3.007, 0.001, 5.938], [5.668, 5.851, 11.801], [3.948, 2.685, 5.929], [3.073, 4.477, 9.28], [1.074, 7.456, 8.374], [0.328, 6.162, 5.608], [9.141, 1.09, 8.935], [9.542, 6.713, 6.486], [3.48, 10.214, 14.137], [3.537, 4.511, 7.702], [4.905, 4.565, 12.366], [6.382, 3.445, 14.052], [0.087, 2.917, 11.769], [3.166, 1.264, 8.093], [1.465, 8.93, 7.734], [2.168, 9.741, 16.524], [3.24, 8.705, 10.734], [2.218, 7.992, 5.409], [8.812, 0.578, 13.079], [9.034, 0.742, 14.761], [8.254, 5.712, 6.373], [1.946, 1.621, 10.4], [6.946, 0.243, 7.31], [3.479, 9.532, 15.623], [10.287, 9.351, 23.011], [3.283, 2.854, 21.442], [8.532, 5.258, 23.438], [8.535, 1.443, 21.923], [10.281, 2.856, 21.44], [5.034, 1.443, 21.926], [4.942, 5.852, 18.208], [8.591, 1.695, 19.81], [3.283, 8.101, 21.426], [1.535, 10.495, 23.443], [10.618, 9.885, 18.205], [8.538, 10.5, 23.444], [10.285, 5.574, 21.623], [6.785, 9.352, 23.015], [6.783, 10.828, 21.634], [1.536, 6.689, 21.906], [8.051, 10.516, 15.827], [10.34, 4.492, 17.881], [5.031, 10.499, 23.449], [8.498, 8.622, 17.541], [10.29, 8.102, 21.423], [3.285, 4.107, 23.024], [6.784, 4.11, 23.019], [8.532, 2.814, 23.395], [3.312, 3.021, 19.399], [10.283, 4.108, 23.022], [10.286, 10.828, 21.627], [6.579, 4.602, 17.739], [5.012, 8.644, 13.528], [8.567, 5.587, 17.831], [5.036, 2.812, 23.399], [8.485, 4.243, 19.411], [6.938, 8.265, 19.315], [1.535, 1.442, 21.922], [10.254, 3.061, 19.364], [1.304, 6.991, 19.711], [1.535, 8.053, 23.382], [10.126, 8.196, 19.273], [1.535, 5.252, 23.439], [1.542, 5.684, 18.184], [4.994, 4.317, 19.676], [7.167, 1.976, 17.712], [6.785, 5.575, 21.618], [8.538, 8.059, 23.377], [6.78, 2.854, 21.439], [3.286, 5.572, 21.625], [3.266, 3.23, 16.061], [8.535, 6.692, 21.904], [3.168, 6.688, 17.278], [5.036, 5.256, 23.44], [8.494, 6.895, 19.628], [3.284, 9.35, 23.014], [1.447, 1.654, 19.539], [8.534, 10.807, 18.246], [1.53, 2.809, 23.396], [5.235, 7.041, 19.749], [3.754, 8.006, 15.058], [8.566, 9.509, 19.854], [6.787, 8.105, 21.425], [3.406, 4.325, 17.81], [1.59, 4.194, 19.604], [6.518, 9.997, 18.307], [5.154, 2.543, 16.26], [8.103, 8.858, 11.99], [5.038, 8.058, 23.377], [4.293, 4.959, 14.99], [6.734, 3.207, 19.37], [3.285, 10.826, 21.63], [10.401, 6.922, 17.588], [5.089, 1.748, 19.633], [5.035, 6.691, 21.904], [1.37, 0.882, 17.541], [8.73, 2.342, 14.858], [10.42, 8.698, 16.093], [2.719, 6.312, 15.29], [3.263, 1.703, 17.729], [5.269, 1.025, 17.638], [1.638, 2.066, 15.813], [10.349, 3.586, 15.851], [1.856, 1.184, 13.684], [4.87, 9.932, 16.362], [10.04, 1.854, 17.623], [6.436, 7.163, 17.524], [0.712, 7.475, 14.383], [8.328, 2.912, 12.635], [1.711, 4.797, 15.943], [6.603, 8.361, 14.481], [8.459, 4.822, 16.022], [7.051, 3.306, 15.994], [6.791, 8.874, 16.371]]}, "run_times": ["melt and quench of 2 cells with the learned potential PET-MAD, 64 runs (162 atoms): 2,606 to 8,072 s each on 4 vCPUs (AMD EPYC, Intel Xeon).", "r²SCAN relaxation, 128 runs (162 atoms): 84 to 991 s each on 16 vCPUs (AMD EPYC, Intel Xeon).", "HSE06 single point, 4 runs (162 atoms): 425 to 813 s each on 16 vCPUs (AMD EPYC, Intel Xeon)."]}